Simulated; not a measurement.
{"formula": "NaAgSn2Br6", "space_group": "R3", "property": "electric field gradients and quadrupole couplings", "method": {"name": "r²SCAN+rVV10", "program": "dft", "known_error": "In our tests on 74 crystals, 83 quadrupole couplings of various elements lay typically 10% from the measured ones, and within 25% four times in five, though small ones can be far off."}, "notes": ["The gradients are for atoms at rest. Vzz is the tensor's principal value of largest size. A coupling is the size of eQVzz/h, for the isotope's tabulated quadrupole moment Q (Stone, IAEA, INDC(NDS)-0833, 2021). A site's number counts its element's sites in the structure's order.", "Spin–orbit coupling is left out, which can move the gradients at and beside Sn. In our tests it moved some heavy elements' by next to nothing, and Bi's in Bi₂Se₃ by over half.", "The remaining notes are on the crystal's structure and ground state.", "r²SCAN+rVV10 puts Cu's and Ag's filled d levels too high, so such a compound's gap is typically 1 to 2 eV too narrow, and can close.", "With spin–orbit coupling a gap in r²SCAN+rVV10 is usually too narrow, so it needn't be nearer the real one than the gap without."], "caution": "Some of these results are doubtful; see the notes after them.", "values": {"sites": {"Na": {"Vzz_1e21_V_per_m2": 0.21, "asymmetry": 0.0, "isotope": "23Na", "quadrupole_coupling_size_MHz": 0.529, "highest_NQR_line_MHz": 0.264}, "Ag": {"Vzz_1e21_V_per_m2": 2.09, "asymmetry": 0.0}, "Sn1": {"Vzz_1e21_V_per_m2": -3.62, "asymmetry": 0.0}, "Sn2": {"Vzz_1e21_V_per_m2": -4.17, "asymmetry": 0.0}, "Br1": {"Vzz_1e21_V_per_m2": 17.1, "asymmetry": 0.3, "Vzz_axis": "towards a neighbouring Sn", "isotope": "79Br", "quadrupole_coupling_size_MHz": 128, "highest_NQR_line_MHz": 64.9}, "Br2": {"Vzz_1e21_V_per_m2": -15.8, "asymmetry": 0.86, "Vzz_axis": "at 84° to its shortest bond (to Ag)", "isotope": "79Br", "quadrupole_coupling_size_MHz": 118, "highest_NQR_line_MHz": 65.9}}}, "structure": {"cell": {"a": 7.486, "c": 19.587}, "sites": [["Na", "3a", 0, 0, 0], ["Ag", "3a", 0, 0, 0.4956], ["Sn", "3a", 0, 0, 0.1919], ["Sn", "3a", 0, 0, 0.6894], ["Br", "9b", 0.0238, 0.7175, 0.5987], ["Br", "9b", 0.0262, 0.3106, 0.1008]], "relaxed_in": "r²SCAN+rVV10", "starting_structure": "a calculated one from the Alexandria database"}, "ground_state": {"method": "r²SCAN+rVV10", "program": "dft", "energy_above_hull_meV_per_atom": 39, "magnetic_order": "none"}, "notes_on_the_results": {"notes": ["By Löwdin's projections, Br1's p orbital along the axis of Vzz holds 1.68 electrons, and the two across it 1.89 each on average; Br2's p orbital along the axis of Vzz holds 1.92 electrons, and the two across it 1.77 each on average. These counts move charge from anions to cations, so they compare only between sites with like neighbours, and to about 0.03 electron. In our tests such counts followed large changes of a gradient, but not always those of about 10%.", "Where the asymmetry is near 1, Vzz's sign and axis say little."]}, "run_times": {"this_property": ["r²SCAN+rVV10 single point with electric field gradients (10 atoms, 5×5×5 k-mesh): 31 s on 4 vCPUs (AMD EPYC).", "r²SCAN+rVV10 single point (10 atoms, 5×5×5 k-mesh): 36 s on 4 vCPUs (AMD EPYC).", "Together these used 4.5 vCPU-minutes."]}}